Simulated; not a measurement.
{"formula": "Na4MgNp3N8", "space_group": "R-3m", "property": "refractive index and optical absorption", "method": {"name": "r²SCAN by independent particles, moved to HSE06's gap, without excitons, local fields, phonons or spin–orbit coupling", "program": "dft", "known_error": "We have no test on magnets, and in our tests on 54 other crystals with direct gaps over 1.2 eV, it missed the refractive index measured below the gap by 3% on average."}, "notes": ["Spin–orbit coupling, which is left out, splits a partly filled f shell, and may change the gap and this spectrum markedly.", "The onsets share the error of HSE06's gap. We have no test on such magnets, and in our tests on four magnetic dioxides of actinides HSE06 missed the measured gap by 0.3 eV on average.", "Coordinates of k are in the reciprocal axes of the conventional cell.", "The remaining notes are on the crystal's structure and ground state.", "A partly filled 5f shell has several states in r²SCAN, and a calculation can end in one that is up to 0.1 eV per atom above the lowest, with another gap and another ranking of the magnetic orders.", "The ground state's moments on neptunium are the spins alone, without the orbital moments that spin–orbit coupling brings. The real moments on neptunium, and their order, may be quite different, or they may vanish.", "r²SCAN puts the filled 5f levels of neptunium too high and the empty ones too low, so the real gap may be much wider than r²SCAN's.", "With spin–orbit coupling a gap in r²SCAN is usually too narrow, so it needn't be nearer the real one than the gap without.", "r²SCAN can choose the wrong magnetic order, or give one to a crystal that really has none."], "caution": "Some of these results are doubtful; see the notes after them.", "values": {"refractive_index_at_long_wavelengths": 2.58, "electronic_permittivity": 6.67, "refractive_index_at_589_nm": 2.81, "refractive_index_at_589_nm_by_polarisation": {"across c": 3.02, "along c": 2.32}, "birefringence_at_long_wavelengths": 0.561, "birefringence_at_589_nm": 0.711, "abbe_number": null, "onset_of_direct_absorption_at_1_per_μm_eV": 2.62, "onset_above_band_gap_eV": 0.44, "onset_of_direct_absorption_at_10_per_μm_eV": 3.13, "direct_absorption_at_589_nm_per_μm": 0, "efficiency_of_an_ideal_solar_cell_0.5_μm_thick_by_direct_absorption_percent": 9.9}, "structure": {"cell": {"a": 6.779, "c": 16.707}, "sites": [["Na", "3a", 0, 0, 0], ["Na", "9e", 0.5, 0, 0], ["Mg", "3b", 0, 0, 0.5], ["Np", "9d", 0.5, 0, 0.5], ["N", "6c", 0, 0, 0.2304], ["N", "18h", 0.1543, 0.8457, 0.1055]], "relaxed_in": "r²SCAN", "starting_structure": "a calculated one from the Alexandria database"}, "ground_state": {"method": "r²SCAN", "program": "dft", "energy_above_hull_meV_per_atom": 24, "magnetic_order": "ferrimagnetic", "kind_of_order_is_decided_in_this_method": false}, "notes_on_the_results": {"notes": ["Every transition is moved up by 1.14 eV, which makes the least direct gap 2.20 eV, as in HSE06. The band gap in HSE06 is 2.18 eV, and without phonons nothing is absorbed between the two. The calculated cell is nearly 4 copies of a smaller one, whose bands it folds together, so the least direct gap here may be an indirect gap of that smaller cell.", "The transition across r²SCAN's least direct gap, at the zone-boundary point k = (0, 0.5, 1) in this cell's folded zone, is forbidden or nearly so: its Kane energy 2|p|²/m is under 0.01 eV. The first transition at that point whose mean Kane energy is 1 eV or more lies 1.36 eV higher.", "Direct absorption that is under 1 per μm, but can still matter in a thick piece, begins at the least direct gap of 2.20 eV.", "Some polarisation reaches 1 per μm at 2.59 eV, and at 2.77 eV all of them do, a spread of 0.18 eV. By axis, it is first reached at 2.61 eV across c and 2.63 eV along c. In between, the strongest absorption falls back to 1.4 per μm, at 2.73 eV.", "Up to 9 eV, the mean ε₂, smoothed by 0.1 eV, has peaks of 7.7 at 4.0 eV, 7.2 at 5.4 eV and 5.2 at 8.5 eV.", "The mean index rises by 0.2393 from 656 to 486 nm, for an Abbe number of 7.6, which doesn't count, since the crystal absorbs at or near those wavelengths.", "Sunlight (AM1.5G) offers 11.0 mA/cm² above the band gap of 2.18 eV, of which a film 500 nm thick on a mirror, with no reflection at its front, absorbs 5.8. With only the radiative loss of a perfect absorber with that gap, a film's efficiency would be 9.9%. That is as uncertain as the absorption near the edge.", "The shift exceeds the gap that it corrects, so the strength of the absorption near the edge is uncertain. Where that absorption is strong, the index is uncertain too, even at long wavelengths. In a magnet one shift for all transitions is crude, and those within an ion's own shell, which colour many such crystals, are missing. With Np, spin–orbit coupling could lower the edge by anything from almost nothing to about 1.2 eV, and no value from this spectrum is corrected for that. If p, d or f levels of Np form a band edge, spin–orbit coupling mixes them, which can brighten a weak or forbidden transition, though not one that parity forbids, and can shrink the spread between polarisations. r²SCAN misplaces the f levels of Np, so the transitions from or to them are unreliable.", "The order of its spins splits polarisations that the given structure makes alike, so the spread of the onsets is unsure, and the birefringence may owe something to that order.", "The remaining notes are on the crystal's structure and ground state.", "The magnetic order is undecided, since the lowest states are too close to rank with confidence."]}, "run_times": {"this_property": ["HSE06 single point with band energies, 2 runs (16 atoms, 3×3×3 k-mesh, bands at 6 k-points, spin-polarised): 2.9 to 3.6 min each on 16 vCPUs (Intel Xeon).", "PBEsol+U single point, 2 runs (16 atoms, 16 k-points, spin-polarised): 20 to 27 s each on 4 vCPUs (Intel Xeon).", "PBEsol+U search for the lowest filling of the orbitals (16 atoms, 16 k-points, spin-polarised, light settings): 20 s on 4 vCPUs (Intel Xeon).", "r²SCAN single point with independent-particle optics, 2 runs (16 atoms, 6×6×6 k-mesh, spin-polarised): 30 s (1 k-point for the optics, 57 empty bands) and 7.1 min (84 empty bands, k·p interpolation between the k-points) on 16 vCPUs (AMD EPYC).", "Together these used 3.8 vCPU-hours."]}}